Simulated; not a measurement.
{"formula": "C13H15Cl4N3O2Sn", "space_group": "P-1", "property": "Bader charges", "method": {"name": "r²SCAN+rVV10, with Bader's analysis of the density", "program": "our DFT code", "known_error": "In our tests on over 100 crystals, our DFT code's and VASP's mean charges of an element differed by 0.01 e in the median, and by about 0.3 e at most, in perchlorates, where our DFT code's match a calculation with all the electrons."}, "notes": ["Sites are numbered by element in the order of the structure's list, and are given only where an element's atoms differ by 0.05 e or more.", "A Bader charge is not an oxidation state: in a salt it's usually smaller, and in an alloy it also counts how the atoms share the space.", "Our own script averages the atoms' charges, and gives any maximum of the density on a bond between two like atoms of a non-metal or metalloid to those atoms.", "The values leave out spin–orbit coupling.", "The remaining notes are on the crystal's structure and ground state.", "In a crystal of molecules, the gap in r²SCAN+rVV10 was typically 35 to 45% narrower than by G₀W₀ in our tests."], "values": {"mean_charges_e": {"N": -1.35, "H": 0.13, "Sn": 2.25, "C": 0.38, "O": -1.24, "Cl": -0.63}, "charges_of_unlike_sites_e": {"N1": -1.39, "N2": -1.39, "N3": -1.28, "H1": 0.53, "H2": 0.15, "H3": 0.15, "H4": 0.14, "H5": 0.11, "H6": 0.04, "H7": 0.13, "H8": 0.11, "H9": 0.08, "H10": 0.12, "H11": 0.08, "H12": 0.09, "H13": 0.05, "H14": 0.02, "H15": 0.07, "C1": 1.73, "C2": 0.45, "C3": 0.45, "C4": 0.5, "C5": 0.01, "C6": 0.54, "C7": 0.02, "C8": 0.55, "C9": 0.02, "C10": 0.0, "C11": 0.0, "C12": 0.33, "C13": 0.32}, "mean_basin_volumes_Å3": {"N": 12.6, "H": 5.8, "Sn": 11.9, "C": 9.6, "O": 16.8, "Cl": 33.5}}, "structure": {"cell": {"a": 7.604, "b": 9.918, "c": 13.343, "alpha": 68.93, "beta": 83.81, "gamma": 67.56}, "sites": [["N", "2i", 0.1252, 0.0799, 0.1207], ["N", "2i", 0.1726, 0.67, 0.5684], ["N", "2i", 0.3727, 0.8598, 0.9041], ["H", "2i", 0.0691, 0.1331, 0.1766], ["H", "2i", 0.0794, 0.8813, 0.2174], ["H", "2i", 0.1733, 0.275, 0.0169], ["H", "2i", 0.2245, 0.5059, 0.4969], ["H", "2i", 0.2257, 0.7384, 0.0928], ["H", "2i", 0.2356, 0.7008, 0.9304], ["H", "2i", 0.3057, 0.9768, 0.4907], ["H", "2i", 0.3159, 0.1566, 0.881], ["H", "2i", 0.3354, 0.0083, 0.7417], ["H", "2i", 0.409, 0.6253, 0.3496], ["H", "2i", 0.4456, 0.6681, 0.8563], ["H", "2i", 0.4604, 0.8591, 0.3498], ["H", "2i", 0.4611, 0.622, 0.997], ["H", "2i", 0.4856, -0.0082, 0.1823], ["H", "2i", 0.4446, 0.1524, 0.2226], ["Sn", "2i", 0.027, 0.5675, 0.7129], ["C", "2i", 0.0984, 0.8615, 0.6545], ["C", "2i", 0.1382, 0.9325, 0.1423], ["C", "2i", 0.1905, 0.1569, 0.0285], ["C", "2i", 0.1916, 0.8001, 0.5669], ["C", "2i", 0.2193, 0.856, 0.0722], ["C", "2i", 0.2463, 0.6099, 0.4918], ["C", "2i", 0.2717, 0.0879, 0.9545], ["C", "2i", 0.2912, 0.9321, 0.9742], ["C", "2i", 0.2928, 0.8728, 0.4887], ["C", "2i", 0.3489, 0.6773, 0.4104], ["C", "2i", 0.3749, 0.8084, 0.4101], ["C", "2i", 0.3785, 0.7041, 0.9233], ["C", "2i", 0.4477, 0.9363, 0.8043], ["O", "2i", 0.0108, 0.7794, 0.7243], ["O", "2i", 0.1036, 0.9811, 0.6582], ["Cl", "2i", 0.086, 0.3363, 0.6739], ["Cl", "2i", 0.1367, 0.4804, 0.1217], ["Cl", "2i", 0.2703, 0.2942, 0.3914], ["Cl", "2i", 0.3378, 0.4469, 0.8067]], "relaxed_in": "r²SCAN+rVV10", "starting_structure": "a measured one from the Crystallography Open Database"}, "ground_state": {"method": "r²SCAN+rVV10", "program": "our DFT code", "energy_above_hull_meV_per_atom": 200, "magnetic_order": "none"}, "run_times": {"this_property": ["Our DFT code, r²SCAN+rVV10 single point with Bader charges (76 atoms, 60 k-points): 35 s on 16 vCPUs (AMD EPYC)."]}}